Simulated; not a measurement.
{"formula": "SrZrO3", "space_group": "Pm-3m", "property": "electronic permittivity and Born charges", "method": {"name": "HSE06 perturbation theory, with the ions held, on the structure from r²SCAN", "program": "dft", "known_error": "In our tests of HSE06 on 19 crystals without moments, the electronic permittivity was typically 2% from the measured one, and at worst 35% too low."}, "notes": ["The indices and the reflectance, at normal incidence, hold well below the gap and above the vibrations, and the polarisability is by Clausius and Mossotti's relation.", "Tensors have x along a and y in the plane of a and b, and a Born tensor is that of the atom at its site's listed position, with a row for each direction of the field.", "The remaining notes are on the crystal's structure and ground state.", "The gap in r²SCAN is typically 20 to 30% too narrow, by our tests."], "caution": "Some of these results are doubtful; see the notes after them.", "structure": {"cell": {"a": 4.147}, "sites": [["Sr", "1a", 0, 0, 0], ["Zr", "1b", 0.5, 0.5, 0.5], ["O", "3c", 0, 0.5, 0.5]], "relaxed_in": "r²SCAN", "starting_structure": "a calculated one from the Materials Project"}, "values": {"electronic_permittivity": 3.99, "refractive_index": 2.0, "principal_refractive_indices": [1.997, 1.997, 1.997], "birefringence": 0.0, "reflectance_below_the_gap": 0.111, "electronic_polarisability_Å3_per_formula_unit": 8.5, "electronic_permittivity_tensor": [[3.99, 0, 0], [0, 3.99, 0], [0, 0, 3.99]], "born_charges_e": [{"site": "Sr", "mean": 2.55}, {"site": "Zr", "mean": 5.8}, {"site": "O", "mean": -2.78, "tensor": [[-4.68, 0, 0], [0, -1.83, 0], [0, 0, -1.83]]}]}, "ground_state": {"method": "r²SCAN", "program": "dft", "energy_above_hull_meV_per_atom": 51, "magnetic_order": "none"}, "notes_on_the_results": {"notes": ["The structure's stability wasn't tested in HSE06. In r²SCAN a vibration at Γ is imaginary, at 64i cm⁻¹.", "The remaining notes are on the crystal's structure and ground state.", "The crystal lies 51 meV per atom above another structure of this formula, a measured one (COD 1528398) in space group Pnma."]}, "run_times": {"this_property": ["HSE06 single point (5 atoms, 32 k-points): 5 s on 16 vCPUs (AMD EPYC).", "HSE06 DFPT permittivity and Born charges with their ground state (5 atoms, 32 k-points, 144-point k-mesh for the field's response in a reduced basis, 3×3×3 k-mesh for the exact exchange in that response): 55 s on 16 vCPUs (AMD EPYC).", "Together these used 16 vCPU-minutes."]}}